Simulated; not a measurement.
{"formula": "Sr2Pd3CuSn4", "space_group": "P-4m2", "property": "optical response and colour of a metal", "method": {"name": "r²SCAN", "program": "dft", "known_error": "In our tests on 21 metals, its reflectance near 633 nm missed the measured one by 4 percentage points in the median, but by 19 to 28 in copper, TiN and AuAl₂, and in an earlier test by 38 in VN."}, "notes": ["The spectrum is that of independent particles, without local fields or spin–orbit coupling. The free electrons' damping isn't calculated, but taken as 0.1 eV. The transitions between bands are smeared by 0.1 eV, and their lifetimes, which would smooth peaks and dips, are left out.", "A reflectance is a flat surface's at normal incidence, and the colour is that of its mirror reflection in daylight. They and ε are means over polarisations. The film is free-standing and has that mean ε, and the sunlight is AM1.5G. The sphere is far smaller than the wavelength, and a value for a range is a mean over photon energy.", "The lowest plasmon is taken as the first energy at which ε₁ rises through zero with an ε₂ under 2, or under 5 if that zero is sharp. The strongest peak of energy loss can lie far higher. Over 8 eV ε₁ often grazes zero, so the plasmon can be many eV wide, and another zero could have counted. Its energy hasn't been tested against measurement."], "structure": {"cell": {"a": 4.616, "c": 10.808}, "sites": [["Sr", "2g", 0, 0.5, 0.243], ["Pd", "1a", 0, 0, 0], ["Pd", "2g", 0, 0.5, 0.6321], ["Cu", "1b", 0.5, 0.5, 0], ["Sn", "1c", 0.5, 0.5, 0.5], ["Sn", "1d", 0, 0, 0.5], ["Sn", "2g", 0, 0.5, 0.8799]], "relaxed_in": "r²SCAN", "starting_structure": "a calculated one from the Alexandria database"}, "values": {"unscreened_plasma_energy_of_free_electrons_eV": 4.88, "least_unscreened_plasma_energy_over_polarisations_eV": 3.44, "polarisation_of_plasmon_and_onset": "across c", "lowest_plasmon_eV": 11.94, "interband_onset_eV": null, "reflectance_percent": {"450 nm": 43, "550 nm": 62, "633 nm": 69, "650 nm": 70}, "permittivity_at_633_nm": {"ε1": -10, "ε2": 9.3}, "interband_ε2": {"0.5 eV": 72, "0.75 eV": 39, "1 eV": 25, "1.25 eV": 24, "1.5 eV": 20, "2 eV": 8.6, "3 eV": 5.4, "5 eV": 6.5}, "plasmonic_quality_−ε1/ε2_at_633_nm": 1.1, "colour_CIELAB": {"L*": 83, "a*": 0, "b*": 17, "C*": 17}, "sunlight_absorbed_by_an_opaque_piece_percent": 34, "daylight_through_a_10_nm_film_percent": 45, "width_of_hyperbolic_range_eV": 0.0, "absorption_of_a_small_sphere_in_water_um2_per_um3": {"400 to 700 nm": 35, "700 to 1350 nm": 4.8}, "mean_interband_ε2_from_800_to_2500_nm": 32}, "ground_state": {"method": "r²SCAN", "program": "dft", "energy_above_hull_meV_per_atom": 16, "magnetic_order": "none"}, "notes_on_the_results": {"notes": ["The free electrons' plasma energy is 4.88 eV (5.5 across c and 3.4 along c). The plasmon is given for light polarised across c, where the crystal conducts best. That polarisation's ε₁ first rises through zero at 3.38 eV, but with an ε₂ of 5.6 that is too damped to count as a plasmon. The lowest zero that is sharp, or has little loss, is the plasmon at 11.94 eV. By axis, the lowest plasmons are: none under 8 eV (a zero at 3.38 eV is too damped) across c and 2.95 eV along c.", "Up to 8 eV, the mean ε₂ of the transitions between bands has a local peak of 7.6 at 4.2 eV. For light polarised across c, the ε₂ of the transitions between bands is already over 1 at 0.3 eV, the lowest energy that is looked at, so no onset is given. A clear window, in which it stays under 1 just above the plasmon, is looked for only where the plasmon lies under 5 eV.", "Between 0.5 and 5 eV, a small sphere of it in water absorbs with its most prominent peak at 2.68 eV, where its cross-section for each volume is 57 μm² per μm³ and ε is −3.0 + 3.3i for the polarisation that absorbs most. By 5 eV that cross-section has risen further, to 73. The sphere's plasmon needs ε₁ near −3.5 and a small ε₂.", "From 2.96 eV to 3.38 eV, ε₁ is negative for one polarisation and positive for another, and that is the widest of several such stretches. But to count as hyperbolic it has to be larger in size than ε₂ in both, and no such range is 0.05 eV wide. Within that stretch it comes nearest at 3.08 eV, where ε is −1.6 + 6.4i across c and 1.3 + 3.3i along c."]}, "run_times": {"this_property": ["r²SCAN single point with independent-particle optics (10 atoms, 256 k-points, 128-point k-mesh for the optics, 168 bands, k·p interpolation between the k-points): 3.1 min on 4 vCPUs (AMD EPYC)."]}}